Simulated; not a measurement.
{"material": "amorphous Sb₁₉Ge₈S₅₅Te₁₈", "nominal_atomic_percent": {"Ge": 8.0, "S": 55.0, "Sb": 19.0, "Te": 18.0}, "how_its_cells_were_made": "A learned potential (a NEP) cooled 6 melts of about 100 atoms (starting temperature 1200 K) at 0.7 K/ps, under 0.3 GPa, and another, PET-MAD, annealed them. VASP, in r²SCAN+rVV10 without spin, then relaxed each glass's atoms and volume at 0 K. The melts were cooled under a load, which was chosen to bring six trial glasses near their measured densities. So fast a quench leaves more disorder than a real glass has, and the composition may really crystallise or unmix.", "cell": "Number 6 of 6. One cell's values scatter about the glass's.", "atoms_in_the_cell": {"Ge": 8, "S": 56, "Sb": 20, "Te": 18}, "structure": {"method": "A learned potential's quench, last relaxed in r²SCAN+rVV10 by our DFT code.", "cubic_cell_side_angstrom": 14.418, "positions_angstrom": {"Ge": [[5.16, 4.85, 9.59], [4.1, 6.98, 7.14], [0.75, 0.0, 12.17], [6.94, 2.79, 0.51], [10.15, 8.04, 6.55], [12.35, 2.17, 13.1], [2.34, 11.48, 10.88], [4.58, 5.18, 1.84]], "S": [[10.91, 0.74, 3.99], [5.43, 5.3, 6.39], [2.63, 11.2, 0.92], [9.49, 3.87, 2.38], [7.08, 0.71, 8.05], [3.74, 6.54, 9.33], [10.39, 1.22, 12.56], [10.92, 12.05, 12.57], [1.67, 0.07, 3.94], [6.23, 11.86, 8.62], [2.69, 1.07, 12.43], [13.1, 5.62, 2.12], [2.71, 10.54, 8.9], [10.59, 3.8, 5.58], [11.92, 7.72, 5.23], [1.57, 9.94, 12.35], [0.06, 7.05, 13.17], [7.63, 0.71, 0.92], [8.08, 9.39, 10.64], [4.31, 2.77, 9.3], [12.41, 10.83, 0.98], [4.26, 12.05, 11.79], [10.46, 7.2, 8.58], [13.1, 2.06, 0.76], [6.72, 5.19, 8.0], [5.34, 8.87, 7.07], [4.3, 6.51, 3.59], [8.67, 12.8, 5.47], [5.97, 5.21, 11.57], [2.07, 12.52, 4.56], [5.21, 6.3, 0.03], [6.11, 3.62, 2.42], [9.38, 4.85, 10.68], [2.19, 7.21, 6.09], [1.37, 4.38, 8.14], [5.27, 2.38, 13.51], [11.69, 13.13, 7.57], [7.14, 7.88, 2.36], [13.95, 4.16, 5.25], [2.65, 4.23, 1.51], [14.08, 0.32, 4.2], [7.58, 1.62, 4.67], [8.56, 7.25, 5.19], [9.5, 10.11, 7.06], [8.41, 4.06, 13.84], [7.15, 13.86, 11.91], [4.24, 10.14, 3.86], [9.88, 10.06, 3.21], [0.57, 7.38, 9.61], [5.55, 13.54, 5.06], [3.34, 14.34, 7.64], [14.34, 13.54, 14.02], [2.93, 3.37, 4.93], [0.74, 12.98, 10.45], [12.1, 4.41, 13.01], [13.84, 1.69, 11.46]], "Sb": [[10.86, 11.7, 5.65], [8.34, 4.03, 4.54], [1.12, 2.62, 6.36], [3.95, 12.3, 6.47], [5.27, 1.2, 6.42], [3.03, 9.01, 1.99], [10.55, 9.4, 9.76], [7.46, 9.9, 3.8], [14.03, 4.41, 0.22], [13.81, 5.6, 7.29], [5.08, 9.76, 9.35], [11.61, 3.1, 3.41], [13.28, 11.45, 13.2], [4.0, 12.29, 2.61], [5.38, 13.65, 10.14], [5.76, 14.37, 13.87], [7.65, 3.36, 11.6], [9.04, 0.62, 6.38], [2.02, 5.5, 3.98], [10.34, 7.62, 3.31]], "Te": [[2.47, 6.46, 13.75], [13.17, 8.18, 1.6], [2.22, 2.72, 10.56], [9.86, 3.75, 8.59], [8.51, 8.04, 12.53], [13.82, 5.83, 11.14], [3.63, 8.67, 12.43], [14.02, 12.69, 7.06], [13.68, 9.44, 9.68], [6.87, 11.53, 1.48], [10.98, 13.87, 11.03], [13.42, 12.62, 2.77], [0.52, 8.92, 3.56], [5.96, 8.93, 0.49], [10.97, 13.73, 2.08], [13.84, 10.01, 6.91], [11.28, 7.95, 12.12], [12.56, 3.55, 8.87]]}}, "density": {"method": "The volume that VASP's r²SCAN+rVV10 gave after the learned potential's quench.", "known_error": "It was about 4% under the measured density in 32 chalcogenide glasses and films.", "g_per_cm3": 3.94}, "thermal_conductivity": {"method": "Calculated by the harmonic theory of Allen and Feldman, in r²SCAN+rVV10 without spin, by our plane-wave PAW DFT code. That relaxed the cell's atoms again at its volume, to 0.003 eV/Å, and found its force constants by perturbation theory, at 300 eV and Γ. They were interpolated to 4×4×4 wavevectors. The long-ranged forces of the Born charges are left out in this cell, where the filled and empty levels at that k-point, which may be a defect's, lie within 0.5 eV, and the levels there are smeared by 0.05 eV. A mode's diffusivity sums its couplings to the others by the heat flux, and we gave that sum's delta function a Gaussian's standard deviation of 0.45 meV, which is four spacings of the lower half of the modes. The modes have Bose–Einstein statistics, and the structure is frozen at every temperature. Anharmonicity, the long free paths of sound waves, any electrons' heat and a film's interfaces are left out.", "known_error": "It usually reads low, and it failed its check on changes. For about 35 chalcogenide glasses and films at room temperature, it gave a median of about 0.75 of the measured value, and 0.6 to 1.15 for eight in ten. Most bulk selenides read about 0.7, as did Ge₂Sb₂Te₅, the best-measured film, while one laboratory's films and two Te-rich glasses mostly read high. It followed the changes among bulk Ge–Ga–Se glasses, but among like tellurides it did worse than assuming none. Other temperatures are unchecked, and many such glasses soften or crystallise below 600 K.", "at_300_k_w_per_m_k": 0.15, "along_x_y_and_z_at_300_k_w_per_m_k": [0.139, 0.154, 0.158], "by_temperature_w_per_m_k": {"100 K": 0.13, "150 K": 0.14, "200 K": 0.146, "250 K": 0.148, "300 K": 0.15, "400 K": 0.152, "500 K": 0.153, "600 K": 0.153}}, "run_times": ["r²SCAN+rVV10 relaxation, perturbation theory and Allen–Feldman sums in our DFT code (102 atoms): 737 s on 16 vCPUs (AMD EPYC)."]}